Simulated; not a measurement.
{"formula": "CsLuMgSe3", "space_group": "Cmcm", "property": "Bader charges", "method": {"name": "r²SCAN+rVV10, with Bader's analysis of the density", "program": "our DFT code", "known_error": "In our tests on over 100 crystals, our DFT code's and VASP's mean charges of an element differed by 0.01 e in the median, and by about 0.3 e at most, in perchlorates, where our DFT code's match a calculation with all the electrons."}, "notes": ["Sites are numbered by element in the order of the structure's list, and are given only where an element's atoms differ by 0.05 e or more.", "A Bader charge is not an oxidation state: in a salt it's usually smaller, and in an alloy it also counts how the atoms share the space.", "Our own script averages the atoms' charges, and gives any maximum of the density on a bond between two like atoms of a non-metal or metalloid to those atoms.", "The remaining notes are on the crystal's structure and ground state.", "The gap in r²SCAN+rVV10 is typically 20 to 30% too narrow, by our tests."], "values": {"mean_charges_e": {"Cs": 0.81, "Lu": 1.92, "Mg": 1.63, "Se": -1.46}, "charges_of_unlike_sites_e": {"Se1": -1.51, "Se2": -1.43}, "mean_basin_volumes_Å3": {"Cs": 38.1, "Lu": 14.8, "Mg": 6.2, "Se": 40.3}}, "structure": {"cell": {"a": 4.164, "b": 15.82, "c": 10.932}, "sites": [["Cs", "4c", 0, 0.2604, 0.25], ["Lu", "4a", 0, 0, 0], ["Mg", "4c", 0, 0.5408, 0.25], ["Se", "4c", 0, 0.9465, 0.25], ["Se", "8f", 0, 0.3828, 0.5484]], "relaxed_in": "r²SCAN+rVV10", "starting_structure": "a calculated one, made by putting other elements into a structure from the Materials Project or the Crystallography Open Database and relaxing it with the learned potential PET-OMat"}, "ground_state": {"method": "r²SCAN+rVV10", "program": "our DFT code", "energy_above_hull_meV_per_atom": 11, "magnetic_order": "none"}, "run_times": {"this_property": ["Our DFT code, r²SCAN+rVV10 single point with Bader charges (12 atoms, 120 k-points): 28 s on 4 vCPUs (AMD EPYC)."]}}